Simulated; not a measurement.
{"formula": "K2Mn2CrO6", "space_group": "C2", "property": "Bader charges", "method": {"name": "r²SCAN+U (U = 1.7 eV on Mn and 1 eV on Cr), with Bader's analysis of the density", "program": "our DFT code", "known_error": "In our tests on over 100 crystals, our DFT code's and VASP's mean charges of an element differed by 0.01 e in the median, and by about 0.3 e at most, in perchlorates, where our DFT code's match a calculation with all the electrons."}, "notes": ["Sites are numbered by element in the order of the structure's list, and are given only where an element's atoms differ by 0.05 e or more.", "A Bader charge is not an oxidation state: in a salt it's usually smaller, and in an alloy it also counts how the atoms share the space.", "Our own script averages the atoms' charges, and gives any maximum of the density on a bond between two like atoms of a non-metal or metalloid to those atoms.", "The remaining notes are on the crystal's structure and ground state.", "In our tests on oxides, the gap in r²SCAN with a U missed measured ones by 0.5 eV on average, and was about as often too wide as too narrow.", "r²SCAN+U can choose the wrong magnetic order, or give one to a crystal that really has none.", "With a U, an order of the d orbitals can distort a crystal far more than it really does."], "values": {"mean_charges_e": {"K": 0.85, "Mn": 1.88, "Cr": 1.84, "O": -1.22}, "charges_of_unlike_sites_e": {"Mn1": 1.97, "Mn2": 1.8}, "mean_basin_volumes_Å3": {"K": 17.6, "Mn": 7.5, "Cr": 7.9, "O": 13.4}}, "structure": {"cell": {"a": 5.244, "b": 8.754, "c": 6.425, "beta": 106.67}, "sites": [["K", "2a", 0, 0, 0], ["K", "2a", 0, 0.3381, 0], ["Mn", "2b", 0, 0.5004, 0.5], ["Mn", "2b", 0, 0.833, 0.5], ["Cr", "2b", 0, 0.1704, 0.5], ["O", "4c", 0.1974, 0.3427, 0.672], ["O", "4c", 0.2174, 0.6664, 0.6607], ["O", "4c", 0.2285, 0.9993, 0.6591]], "relaxed_in": "r²SCAN+U (U = 1.7 eV on Mn and 1 eV on Cr)", "starting_structure": "a calculated one from the Alexandria database"}, "ground_state": {"method": "r²SCAN+U", "program": "our DFT code", "energy_above_hull_meV_per_atom": 22, "magnetic_order": "ferrimagnetic", "kind_of_order_is_decided_in_this_method": false}, "notes_on_the_results": {"notes": ["The remaining notes are on the crystal's structure and ground state.", "The crystal's relaxation began in space group C2/m with 11 atoms in the primitive cell, and didn't keep that symmetry.", "Against the structure on which the magnetic orders were first compared, the lowest one's relaxation shifts atoms by up to 0.10 Å."]}, "run_times": {"this_property": ["Our DFT code, r²SCAN+U single point with Bader charges (11 atoms, 294 k-points, spin-polarised): 50 s on 16 vCPUs (Intel Xeon)."]}}